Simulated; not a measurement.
{"material": "Pm-3m NbO(100) on Pm-3m LaPd₃(100)", "family": "joints between two conductors", "design": {"substrate": "LaPd3", "film": "NbO", "fit": 1}, "method": "One abrupt interface between two stoichiometric slabs in vacuum, at 0 K, with the film strained to the substrate. Indices are on the axes of each space group's standard setting. Each crystal was relaxed beforehand in r²SCAN+rVV10 in VASP. The learned potential PET-MAD ranked its faces and endings, and with D3 chose the arrangement, and but for magnetic metals and some other magnets set the film's thinning and inner displacements and each slab's far face, which DFT holds as they are. r²SCAN+rVV10 in our DFT code (PAW, 480 eV, dipole correction) relaxed up to 6 Å on each side of the interface, and the same atoms of each slab alone, for up to three pairs of endings. The values are those of the pair with the highest work of separation less the cost of its two cuts, which is the potential's less what the bare slabs gain in DFT.", "check_against_measurements": {"summary": "The works were compared with published values for 30 pairs. The 6 pairs of solid elements, whose values rest on estimated surface energies, were 0.27 J/m² off (root mean square), but the 24 of a metal on a carbide, nitride or boride, mostly measured as liquid drops and then raised by 28% (the median by which the solid metals' calculated surface energies exceed their liquids' measured surface tensions), were 1.3 J/m² too high on average, and their differences hardly beat predicting none (1.15 against 1.26 J/m²). The work functions of 41 faces, nearly all of elements, were 0.31 eV off, and 0.11 eV too low on average. Works between other compounds, and the distance, are unchecked. About a fifth of the library was added after this comparison: most of its magnets, ordered alloys and semimetals, every crystal of over 24 atoms, and those with Pr, Nd or a noble gas.", "properties": {"work of separation": {"bar": "missed, with an error in a change of 1.18 J/m², against a bar of 0.45 and 1.44 for predicting no change", "least_change_taken_as_resolved": "1.45 J/m²"}, "contact potential": {"bar": "missed, with an error in a change of 0.41 eV, against a bar of 0.30 and 0.82 for predicting no change", "least_change_taken_as_resolved": "0.45 eV"}}}, "warnings": ["Nothing tests how far the two crystals would react in time, or whether this interface could be grown. Other faces, endings or oxygen contents can give very different values."], "substrate": {"formula": "LaPd3", "space_group": "Pm-3m", "lattice_lengths_A": [4.184, 4.184, 4.184], "face": "(100)", "cells_in_the_ending": 1, "outer_planes_before_relaxing": "Pd₂, LaPd at 2.1 Å", "on_the_relaxed_bare_face": "each element's outermost atom lies at a depth of 0.0 Å for Pd and 1.9 Å for La", "bare_work_function_eV": 4.87}, "film": {"formula": "NbO", "space_group": "Pm-3m", "lattice_lengths_A": [4.208, 4.208, 4.208], "face": "(100)", "cells_in_the_ending": 1, "outer_planes_before_relaxing": "Nb₂O, NbO₂ at 2.1 Å", "on_the_relaxed_bare_face": "each element's outermost atom lies at a depth of 0.0 Å for O and 0.4 Å for Nb", "note": "The lattice lengths are the unstrained crystal's, and the bare levels the strained film's.", "bare_work_function_eV": 3.39}, "fit": "1 cell of NbO(100) on 1 of LaPd₃(100), with [001] along [010], in 17.5 Å² and 30 atoms; the film is strained by −0.6% and −0.6% in the plane and +0.3% along its normal", "values": {"work_of_separation_J_per_m2": 4.32, "shortest_distance_across_A": 2.41, "contact_potential_eV": -1.48}, "standard_errors": {}, "definitions": {"work_of_separation_J_per_m2": "The energy to part the interface into two relaxed slabs, with the film still strained.", "shortest_distance_across_A": "The shortest distance between an atom of the substrate and one of the film.", "contact_potential_eV": "The film's work function less the substrate's, on the bare faces that join."}, "search": ["the learned potential PET-MAD, with D3's dispersion, relaxed 32 placings of 4 pairs of endings, and has a work of separation of 4.11 J/m² for this one", "LaPd₃ ends, before relaxing and in one cell of its face, in Pd₂, LaPd at 2.1 Å", "NbO ends, before relaxing and in one cell of its face, in Nb₂O, NbO₂ at 2.1 Å"], "other_endings": ["in the same DFT with LaPd₃ ending in LaPd, Pd₂ at 2.1 Å, which ranks 1.61 J/m² behind: contact potential +0.35 eV and work of separation 2.69 J/m², with a bare work function of 3.04 eV for LaPd₃ and O–La nearest across (its joined cell's furthest atom, of Pd, moved 0.54 Å)", "in the same DFT with LaPd₃ ending in LaPd, Pd₂ at 2.1 Å and NbO ending in NbO₂, Nb₂O at 2.1 Å, which ranks 1.83 J/m² behind: contact potential −0.03 eV and work of separation 2.51 J/m², with a bare work function of 3.04 eV for LaPd₃, a bare work function of 3.01 eV for NbO and Nb–Pd nearest across (its joined cell's furthest atom, of Pd, moved 0.44 Å)"], "bonding": "shortest distance across 2.41 Å (O–Pd, the film's atom first); contacts within 1.17 times their covalent radii and 0.7 Å of both atoms' shortest: Nb–Pd 45.7 per nm² at 2.81–2.95 Å", "structure": {"cell_A": [[4.184, 0.0, 0.0], [0.0, 4.184, 0.0], [0.0, 0.0, 38.4]], "symbols": "La Pd Pd Pd La Pd Pd Pd La Pd Pd Pd Nb O O Nb Nb O Nb O O Nb Nb O Nb O O Nb Nb O", "substrate_atoms": 12, "positions_from_the_learned_potential_A": [[0.0, 0.0, 7.59], [2.09, 2.09, 7.97], [0.0, 2.09, 9.79], [2.09, 4.18, 9.79], [4.18, 4.18, 11.92], [2.09, 2.09, 11.91], [0.0, 2.09, 14.0], [2.09, 4.18, 14.0], [4.18, 4.18, 16.07], [2.1, 2.09, 16.09], [0.02, 2.09, 18.08], [2.1, 4.17, 18.37], [2.09, 0.01, 30.68], [4.18, 4.18, 30.81], [2.09, 2.09, 30.81], [2.09, 2.07, 28.78], [4.18, 4.18, 28.78], [0.0, 2.09, 28.61], [2.09, 0.0, 26.52], [4.18, 4.18, 26.59], [2.09, 2.09, 26.59], [2.09, 2.08, 24.48], [4.18, 0.0, 24.49], [4.18, 2.09, 24.46], [2.09, 4.18, 22.36], [4.18, 0.0, 22.37], [2.08, 2.09, 22.36], [2.09, 2.08, 20.24], [4.18, 0.0, 20.26], [4.18, 2.09, 20.48]], "relaxed_positions_A": [[0.0, 0.0, 7.59], [2.09, 2.09, 7.97], [0.0, 2.09, 9.79], [2.09, 4.18, 9.79], [4.18, 4.18, 11.92], [2.09, 2.09, 11.91], [-0.0, 2.09, 14.01], [2.09, 4.18, 14.01], [4.18, 4.18, 16.05], [2.09, 2.09, 16.12], [-0.0, 2.09, 18.14], [2.09, 4.18, 18.34], [2.09, 0.0, 30.65], [4.18, 4.18, 30.78], [2.09, 2.09, 30.78], [2.09, 2.07, 28.75], [4.18, 4.18, 28.75], [-0.0, 2.09, 28.57], [2.09, -0.0, 26.48], [4.18, 4.18, 26.55], [2.08, 2.09, 26.55], [2.09, 2.1, 24.45], [4.18, -0.0, 24.45], [4.18, 2.09, 24.39], [2.09, 4.18, 22.31], [4.18, -0.0, 22.33], [2.09, 2.09, 22.34], [2.09, 2.09, 20.23], [4.18, -0.0, 20.21], [4.18, 2.09, 20.55]], "largest_force_eV_per_A": 0.059}, "run_times": ["structure search with the learned potential PET-MAD and D3 (30 atoms): 177 s on 16 vCPUs (AMD EPYC).", "r²SCAN+rVV10 relaxation of a slab in our DFT code, 7 runs (12 to 30 atoms): 27 to 132 s each on 16 vCPUs (AMD EPYC).", "r²SCAN+rVV10 single point of a slab in our DFT code, 7 runs (12 to 30 atoms): 9 to 96 s each on 16 vCPUs (AMD EPYC, Intel Xeon)."]}